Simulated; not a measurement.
{"formula": "CdZnS2", "space_group": "Pna2_1", "property": "self-trapping of a carrier as a small polaron", "of": {"carrier": "electron"}, "method": {"name": "r²SCAN supercell at one k-point, searched from several distortions in PBEsol, with the carrier's self-interaction avoided by taking its energy from an orbital of the distorted, neutral cell and its forces from a run with a twentieth of it", "program": "VASP 6.6.1, with our DFT code for the permittivities", "known_error": "In 34 cases in oxides and halides, of which only three were free holes, it agreed with measurement on whether a carrier traps itself."}, "notes": ["A starting distortion around a single atom was calculated for Cd and Zn, and for no other element.", "The remaining notes are on the crystal's structure and ground state.", "The gap in r²SCAN is typically 20 to 30% too narrow, by our tests."], "structure": {"cell": {"a": 6.866, "b": 7.988, "c": 6.5}, "sites": [["Cd", "4a", 0.0876, 0.1235, 0], ["Zn", "4a", 0.0781, 0.6261, -0.0003], ["S", "4a", 0.0678, 0.6115, 0.6402], ["S", "4a", 0.097, 0.1386, 0.6083]], "relaxed_in": "r²SCAN", "starting_structure": "a calculated one from the Alexandria database"}, "values": {"trapping_energy_eV": 0.0}, "ground_state": {"method": "r²SCAN", "program": "our DFT code", "energy_above_hull_meV_per_atom": 6, "magnetic_order": "none"}, "notes_on_the_results": {"notes": ["The supercell has 48 atoms, and its images lie 9.5 Å apart. In that cell, at one mean-value k-point, away from Γ, VASP relaxed three starting distortions with PBEsol, in which none bound the electron, and then the likeliest of them with r²SCAN. In r²SCAN, at that k-point, the undistorted cell's lowest empty orbital is 56% on S, 29% on Cd and 15% on Zn, counting only what lies within spheres about the atoms, which would miss much of it if it is s-like.", "No self-trapped electron was found. From the likeliest starting structure it spread too far to count as localised in both functionals, even when the forces that it exerts on the atoms were artificially increased. So the trapping energy is given as 0. A large polaron, wider than the cell, isn't ruled out."]}, "run_times": {"this_property": ["Our DFT code, r²SCAN single point (16 atoms, 36 k-points): 22 s on 4 vCPUs (AMD EPYC).", "Our DFT code, r²SCAN DFPT Γ-point phonons, permittivity and Born charges with their ground state (16 atoms, 48 k-points, 150-point k-mesh for the density and further k-points of its own for the field's response): 2.8 min on 16 vCPUs (AMD EPYC).", "pydefect, finite-size charge corrections: 3 s on 4 vCPUs (AMD EPYC)."]}}